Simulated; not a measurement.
{"formula": "HfNiPdPt", "space_group": "Pmmm", "property": "optical response and colour of a metal", "method": {"name": "r²SCAN", "program": "dft", "known_error": "In our tests on 21 metals, its reflectance near 633 nm missed the measured one by 4 percentage points in the median, but by 19 to 28 in copper, TiN and AuAl₂, and in an earlier test by 38 in VN."}, "notes": ["The spectrum is that of independent particles, without local fields or spin–orbit coupling. The free electrons' damping isn't calculated, but taken as 0.1 eV. The transitions between bands are smeared by 0.1 eV, and their lifetimes, which would smooth peaks and dips, are left out.", "A reflectance is a flat surface's at normal incidence, and the colour is that of its mirror reflection in daylight. They and ε are means over polarisations. The film is free-standing and has that mean ε, and the sunlight is AM1.5G. The sphere is far smaller than the wavelength, and a value for a range is a mean over photon energy.", "The lowest plasmon is taken as the first energy at which ε₁ rises through zero with an ε₂ under 2, or under 5 if that zero is sharp."], "values": {"unscreened_plasma_energy_of_free_electrons_eV": 2.54, "least_unscreened_plasma_energy_over_polarisations_eV": 2.45, "polarisation_of_plasmon_and_onset": "none, as they are those of the mean ε", "lowest_plasmon_eV": null, "interband_onset_eV": 0.74, "reflectance_percent": {"450 nm": 61, "550 nm": 60, "633 nm": 61, "650 nm": 62}, "permittivity_at_633_nm": {"ε1": 19, "ε2": 42}, "interband_ε2": {"0.5 eV": 0.03, "0.75 eV": 1.1, "1 eV": 7.2, "1.25 eV": 16, "1.5 eV": 25, "2 eV": 41, "3 eV": 26, "5 eV": 8.7}, "colour_CIELAB": {"L*": 82, "a*": 1, "b*": 0, "C*": 1}, "sunlight_absorbed_by_an_opaque_piece_percent": 43, "daylight_through_a_10_nm_film_percent": 10, "width_of_hyperbolic_range_eV": 0.0, "absorption_of_a_small_sphere_in_water_um2_per_um3": {"400 to 700 nm": 7.3, "700 to 1350 nm": 1.3}, "mean_interband_ε2_from_800_to_2500_nm": 9.7}, "structure": {"cell": {"a": 3.883, "b": 3.91, "c": 3.928}, "sites": [["Hf", "1a", 0, 0, 0], ["Ni", "1g", 0, 0.5, 0.5], ["Pd", "1d", 0.5, 0, 0.5], ["Pt", "1f", 0.5, 0.5, 0]], "relaxed_in": "r²SCAN", "starting_structure": "a calculated one from the Alexandria database"}, "ground_state": {"method": "r²SCAN", "program": "dft", "energy_above_hull_meV_per_atom": 28, "magnetic_order": "none"}, "notes_on_the_results": {"notes": ["The free electrons' plasma energy is 2.54 eV (2.6 along a, 2.6 along b and 2.4 along c). The mean ε₁ first rises through zero at 0.44 eV, but with an ε₂ of 7.3 that is too damped to count as a plasmon. The mean ε has no plasmon up to 24 eV.", "Up to 8 eV, the mean ε₂ of the transitions between bands has a local peak of 44 at 1.9 eV. It first reaches 1 at 0.74 eV.", "The absorption of a small sphere of it in water has no strong, clear peak between 0.5 and 5 eV, but rises to 61 μm² per μm³ by 5 eV. The sphere's plasmon needs ε₁ near −3.5 and a small ε₂.", "From 2.70 eV to 2.90 eV, ε₁ is negative for one polarisation and positive for another. But to count as hyperbolic it has to be larger in size than ε₂ in both, and no such range is 0.05 eV wide. Within that stretch it comes nearest at 2.82 eV, where ε is 5.3 + 36i along a, −2.4 + 30i along b and −4.4 + 31i along c."]}, "run_times": {"this_property": ["r²SCAN single point with independent-particle optics (4 atoms, 972 k-points, 486-point k-mesh for the optics, 81 bands, k·p interpolation between the k-points): 69 s on 4 vCPUs (AMD EPYC)."]}}